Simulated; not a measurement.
{"formula": "LiTl3S2", "space_group": "C2/m", "property": "Bader charges", "method": {"name": "r²SCAN+rVV10, with Bader's analysis of the density", "program": "our DFT code", "known_error": "In our tests on over 100 crystals, our DFT code's and VASP's mean charges of an element differed by 0.01 e in the median, and by about 0.3 e at most, in perchlorates, where our DFT code's match a calculation with all the electrons."}, "notes": ["A Bader charge is not an oxidation state: in a salt it's usually smaller, and in an alloy it also counts how the atoms share the space.", "Our own script averages the atoms' charges, and gives any maximum of the density on a bond between two like atoms of a non-metal or metalloid to those atoms.", "The values leave out spin–orbit coupling.", "The remaining notes are on the crystal's structure and ground state.", "The gap in r²SCAN+rVV10 is typically 20 to 30% too narrow, by our tests."], "structure": {"cell": {"a": 16.929, "b": 3.963, "c": 11.296, "beta": 122.8}, "sites": [["Li", "4i", 0.0731, 0, 0.1519], ["Tl", "4i", 0.1494, 0, 0.5052], ["Tl", "4i", 0.2696, 0, 0.8664], ["Tl", "4i", 0.4484, 0, 0.2608], ["S", "4i", 0.0962, 0, 0.9534], ["S", "4i", 0.3552, 0, 0.6894]], "relaxed_in": "r²SCAN+rVV10", "starting_structure": "a calculated one from the Alexandria database"}, "values": {"mean_charges_e": {"Li": 0.88, "Tl": 0.48, "S": -1.15}, "mean_basin_volumes_Å3": {"Li": 3.7, "Tl": 31.6, "S": 30.4}}, "ground_state": {"method": "r²SCAN+rVV10", "program": "our DFT code", "energy_above_hull_meV_per_atom": 36, "magnetic_order": "none"}, "run_times": {"this_property": ["Our DFT code, r²SCAN+rVV10 single point with Bader charges (12 atoms, 144 k-points): 13 s on 16 vCPUs (Intel Xeon)."]}}